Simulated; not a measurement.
{"title": "HF replacing OH on (*O)₃Si(OH), with a neighbouring group of the surface as the proton's relay, on amorphous SiO₂ with 4.1 OH per nm², at site 1", "sort": "exchange of an end group", "process": "chemical etching, by neutral molecules or atoms in a vacuum, with no ions, light or solvent", "equation": "(*O)₃Si(OH) + HF(g) → (*O)₃SiF + H₂O(g)", "notation": "A star marks an atom that is bound to the rest of the solid, a dot a dangling bond, and (g) one molecule or atom in the gas.", "surface": "amorphous SiO₂ with 4.1 OH per nm². The values are those of this slab's site 1 alone, and a glass's other sites can differ widely, even with the same formula.", "molecules": ["HF, hydrogen fluoride"], "series": [{"series": "A molecule breaks one of a surface atom's bonds (the etchant: HF; the surface: amorphous SiO₂ with 4.1 OH per nm²; the site: 1; the bond: to OH; the atom's end groups: (OH); the atom's bonds to the solid: 3)", "what_changes": "the proton's relay", "here": "a group of the surface"}, {"series": "A molecule breaks one of a surface atom's bonds (the etchant: HF; the proton's relay: a group of the surface; the atom's end groups: (OH); the atom's bonds to the solid: 3; the kind of bond: an end group's)", "what_changes": "the surface and its site", "here": "amorphous SiO₂ with 4.1 OH per nm²; site 1; (*O)₃Si(OH); bond to OH"}], "method": {"slab": "The slab was cut from a glass that the learned potential PET-MAD-S 1.6 quenched from the melt, and that r²SCAN+rVV10 relaxed to zero stress. Its lower part is held, and the cut bonds there are capped with H or OH. That potential chose which silanols to condense, and annealed the top, and r²SCAN+rVV10 then chose among several forms. For this record DFT relaxed all but the 34 held atoms of the slab's 101 (Si₂₉H₁₂O₆₀), in a periodic cell of 12.05 by 12.04 Å at 91° (1.45 nm²) that is 25 Å high.", "dft": "Plane-wave PAW DFT, with a cutoff of 570 eV (around which the plane waves fade out), the Γ point alone, Gaussian smearing of 0.01 eV and a dipole correction. Each gas is one molecule in a box, at the same cutoff. Structures were converged on r²SCAN+rVV10's own forces, to 0.03 eV/Å unless a doubt says otherwise, by our optimiser, in which a learned potential only chooses the next point. Each energy is then a single point with a search for lower electronic states, magnetic ones included. The values in HSE06-D3(BJ), rev-vdW-DF2, RPBE and ωB97M-V are such single points on r²SCAN+rVV10's structures, and not those methods' own minima or saddles. RPBE has no dispersion term, so can put a state that dispersion binds, as it does a large adsorbed molecule, far too high.", "search": "Paths were searched with the potential PET-MAD (PET-MAD-S 1.6, learned from r²SCAN without spin), with D3(BJ) added. From 1 choice of reacting atoms it relaxed 157 poses with the bonds half made, tried to climb from 7 of them to saddles, and drove the bonds from 16 other starts, and found 7 paths, repeats included. 4 of the lowest paths were then tried in DFT. The record gives one that runs downhill from the gas if there is one, and otherwise the lowest, preferring those without side reactions. Each saddle has a negative curvature in DFT, and was followed down on both sides. A lower path, or another reaction altogether, may exist. Any barrier between the gas and the path's start wasn't searched for in DFT. Beside those counts, a second search from 25 new starts, with another learned potential, offered DFT one further path. The lowest product was also sought by a second search, from new starts. Paths were only sought at the bonds that have a relay nearby, but products at any of the site's like bonds.", "clusters": "A value “on a cluster” is the slab's in ωB97M-V, plus the named method's less ωB97M-V's on H9FO5Si2, which is cut from each structure around the reacting atoms, with H on its 6 cut bonds. A gas is its own cluster. Those runs are the DFT code's, all-electron and scalar-relativistic, with the functionals in x2c-TZVPPall with added diffuse functions, and with no counterpoise correction. CCSD(T) is on restricted Hartree–Fock orbitals, with a frozen core and frozen natural orbitals, in x2c-TZVPPall, and MP2 adds the step to x2c-QZVPPall with diffuse functions, without extrapolating. Whatever the cluster leaves out, such as most of a molecule's binding by dispersion, stays the hybrid's. As a test of the cut, the change from r²SCAN+rVV10 to ωB97M-V in the barrier differs by 0.08 eV between cluster and slab, or 12% of that value.", "zero_point_terms": "They are harmonic, from the vibrations of 11 atoms at and around the reacting bonds, with all the others held.", "warnings": "The optimiser's points go through the program's interface for dynamics, which can warn of a trajectory's energy whenever the search jumps to an unrelated structure. A real change of electronic state at a given structure shows against its single point, and is then listed as a doubt."}, "known_errors": ["Where 17 saddles from the same search were set against experiments, mostly for small molecules on silicon and metals, r²SCAN+rVV10's energy from the gas was off by 0.38 eV on average (70% of their mean size), and too low in 16. Against seven measured activation energies of eliminations from silanes, halodisilanes and germanes in the gas, r²SCAN+rVV10 with zero-point terms was off by 0.18 eV on average (8%), and missed our mark on the changes between like reactions (0.28 eV off, or about 100% of their mean size). On those molecules ωB97M-V (7%) and CCSD(T) (5%) met our marks. The highest step of one atom's removal didn't predict the measured activation energies of eight whole etches of Si and SiO₂, and missed our mark. Three of those, all by halogens or their atoms, had a stage for which no path to a stable product was found, and the other five were off by 0.8 eV on average (about 80%).", "In a random 44 steps with a whole barrier, a harder search from another seed moved that by a mean 0.04 eV (3%), and lowered no highest saddle by over 0.05 eV, but in two it found only a barrier 0.3 or 0.5 eV (5 or 48%) higher. Of eight with a partial or stray path, it lowered one by 1.05 eV (75% of those barriers' mean). Of 11 with no barrier, it gave a saddle in one. ", "Energies are electronic ones, extrapolated to no smearing, with no zero-point, thermal or entropy terms and no spin–orbit coupling. They hold for this slab and coverage, and the slab's size wasn't varied for this case."], "doubts": ["This is one patch of 1.5 nm² of one glass, whose sites differ from each other and from other patches'. It has strained small rings, and hollows about 5 Å deep."], "reacting_bonds": {"mechanism_searched": "The reacting Si atom gains F, and the O atom from which it parts gains H. The proton goes by way of a neighbouring group of the surface, which takes it and gives up one of its own.", "site_and_mechanism": "by a relay", "bonds_to_form": ["Si74–F102", "O96–H103", "O98–H97"], "bonds_to_break": ["F102–H103", "O96–H97", "Si74–O98"]}, "outcome": "Two saddles were found on the path.", "values": [{"quantity": "barrier", "definition": "The energy of saddle 1 less that of the adsorbed complex. It's the path's largest rise from a minimum to a later saddle. The path itself starts 0.13 eV above the latter, and no barrier between those two was calculated.", "eV": {"r²SCAN+rVV10": 0.69, "CCSD(T) on a cluster": 0.85, "HSE06-D3(BJ)": 0.86, "rev-vdW-DF2": 0.74, "RPBE": 0.96, "ωB97M-V": 0.77}, "agreement": "The slab's 4 methods with dispersion span 0.17 eV, or 25% of r²SCAN+rVV10's value.", "zero_point_term_to_add_eV": {"r²SCAN+rVV10": -0.03}}, {"quantity": "saddle's energy from the gas", "definition": "The energy of saddle 1 less that of the reactants apart. It's negative where the saddle lies below the gas's level.", "eV": {"r²SCAN+rVV10": -0.09, "CCSD(T) on a cluster": 0.17, "HSE06-D3(BJ)": 0.12, "rev-vdW-DF2": 0.0, "RPBE": 0.5, "ωB97M-V": 0.07}, "agreement": "The slab's 4 methods with dispersion disagree on the sign, and span 0.21 eV. RPBE, without dispersion, has the opposite sign to r²SCAN+rVV10. CCSD(T) on a cluster has the opposite sign to r²SCAN+rVV10.", "zero_point_term_to_add_eV": {"r²SCAN+rVV10": 0.04}}, {"quantity": "reverse barrier", "definition": "The energy of saddle 1 less that of intermediate 1. It's the largest such rise on the way back from the path's end. Each method takes its own largest such value, among the sound states that it calculated, so in RPBE it's from the path's end to saddle 1.", "eV": {"r²SCAN+rVV10": 0.44, "CCSD(T) on a cluster": 0.58, "HSE06-D3(BJ)": 0.49, "rev-vdW-DF2": 0.39, "RPBE": 0.74, "ωB97M-V": 0.54}, "agreement": "The slab's 4 methods with dispersion span 0.15 eV, or 34% of r²SCAN+rVV10's value.", "zero_point_term_to_add_eV": {"r²SCAN+rVV10": -0.09}}, {"quantity": "adsorption energy", "definition": "The energy of the adsorbed complex less that of the reactants apart. It's negative where the gas binds, before it reacts. Only places near the reacting sites were searched.", "eV": {"r²SCAN+rVV10": -0.78, "CCSD(T) on a cluster": -0.68, "HSE06-D3(BJ)": -0.74, "rev-vdW-DF2": -0.74, "RPBE": -0.46, "ωB97M-V": -0.7}, "agreement": "The slab's 4 methods with dispersion agree on the sign, and span 0.08 eV, or 10% of r²SCAN+rVV10's value. RPBE, without dispersion, has the same sign as r²SCAN+rVV10.", "zero_point_term_to_add_eV": {"r²SCAN+rVV10": 0.07}}, {"quantity": "reaction energy", "definition": "The energy of the products apart less that of the reactants apart. It's negative where the step releases energy. The surface after was relaxed from this path's end, and may not be in its lowest form.", "eV": {"r²SCAN+rVV10": -0.34, "CCSD(T) on a cluster": -0.34, "HSE06-D3(BJ)": -0.29, "rev-vdW-DF2": -0.3, "RPBE": -0.38, "ωB97M-V": -0.33}, "agreement": "The slab's 4 methods with dispersion agree on the sign, and span 0.05 eV, or 15% of r²SCAN+rVV10's value. RPBE, without dispersion, has the same sign as r²SCAN+rVV10.", "zero_point_term_to_add_eV": {"r²SCAN+rVV10": -0.01}}, {"quantity": "reaction energy before anything leaves", "definition": "The energy of the path's end less that of the reactants apart.", "eV": {"r²SCAN+rVV10": -0.41, "CCSD(T) on a cluster": -0.37, "HSE06-D3(BJ)": -0.33, "rev-vdW-DF2": -0.32, "RPBE": -0.24, "ωB97M-V": -0.38}, "agreement": "The slab's 4 methods with dispersion agree on the sign, and span 0.09 eV, or 22% of r²SCAN+rVV10's value. RPBE, without dispersion, has the same sign as r²SCAN+rVV10.", "zero_point_term_to_add_eV": {"r²SCAN+rVV10": 0.04}}, {"quantity": "desorption energy of what leaves", "definition": "The energy of the products apart less that of the path's end. It includes the surface's relaxation afterwards, and no barrier to it was searched for.", "eV": {"r²SCAN+rVV10": 0.07, "CCSD(T) on a cluster": 0.03, "HSE06-D3(BJ)": 0.04, "rev-vdW-DF2": 0.02, "RPBE": -0.14, "ωB97M-V": 0.05}, "agreement": "The slab's 4 methods with dispersion agree on the sign, and span 0.05 eV. RPBE, without dispersion, has the opposite sign to r²SCAN+rVV10.", "zero_point_term_to_add_eV": {"r²SCAN+rVV10": -0.05}}], "rate_constants": {"about": "log₁₀ of rates in s⁻¹ over one saddle at one site, by harmonic transition-state theory. Each takes its method's energies, and r²SCAN+rVV10's quantum vibrations of the atoms that the zero-point terms cover, with those under 50 cm⁻¹ raised to that. The spread is that of the methods with dispersion. It isn't the whole error, since tunnelling, other paths, anharmonic motion and the other atoms' entropy are left out. None is given where a barrier is too low for the theory, or from a molecule that the method binds by under 3kT. They haven't been checked against measurements, and aren't rates of growth or etching.", "tables": [{"of": "From the gas over saddle 1. It's for a free site and an ideal gas at 1 Torr, and holds while adsorbed molecules mostly desorb again. None is given where they would mostly fill the site.", "rates": [{"celsius": 250, "log10_per_second": {"r²SCAN+rVV10": 2.7, "CCSD(T) on a cluster": 0.2, "HSE06-D3(BJ)": 0.7, "rev-vdW-DF2": 1.9, "RPBE": -2.9, "ωB97M-V": 1.2}, "spread_in_decades": 2.5}, {"celsius": 600, "log10_per_second": {"r²SCAN+rVV10": 2.4, "CCSD(T) on a cluster": 0.9, "HSE06-D3(BJ)": 1.1, "rev-vdW-DF2": 1.8, "RPBE": -1.0, "ωB97M-V": 1.4}, "spread_in_decades": 1.5}]}, {"of": "From the adsorbed complex over saddle 1. The molecule can desorb instead, so this doesn't rank gases by how readily they react.", "rates": [{"celsius": 25, "log10_per_second": {"r²SCAN+rVV10": 0.7, "CCSD(T) on a cluster": -2.1, "HSE06-D3(BJ)": -2.3, "rev-vdW-DF2": -0.1, "RPBE": -4.0, "ωB97M-V": -0.7}, "spread_in_decades": 3.0}, {"celsius": 250, "log10_per_second": {"r²SCAN+rVV10": 5.3, "CCSD(T) on a cluster": 3.7, "HSE06-D3(BJ)": 3.6, "rev-vdW-DF2": 4.8, "RPBE": 2.6, "ωB97M-V": 4.5}, "spread_in_decades": 1.7}, {"celsius": 600, "log10_per_second": {"r²SCAN+rVV10": 7.7, "CCSD(T) on a cluster": 6.7, "HSE06-D3(BJ)": 6.7, "rev-vdW-DF2": 7.4, "RPBE": 6.1, "ωB97M-V": 7.2}, "spread_in_decades": 1.0}]}]}, "notes": ["A separate search over sites and conformers found no product of this equation alone that lies more than 0.05 eV below this path's."], "states": {"about": "All of these are r²SCAN+rVV10's, unless a key names another method. An atom's number is its place in the cell, and a bonded neighbour is any atom within about 1.3 times the sum of the covalent radii, which at a saddle can be a mere contact. Energies count from the surface before the step, with any arriving gas far away. An imaginary wavenumber is from DFT's curvature along a direction that the optimiser's model gave, so its size is a lower limit. Stiff vibrations are the harmonic ones above 1300 cm⁻¹, of the atoms around the reacting bonds alone. A slab's gap and edges are those of the whole thin slab at its k-points, surface states and underside included, so they aren't the material's own. Where a molecule has no bound empty level, its LUMO is a state of its box. The dipole is the whole cell's, and is positive where its positive end is on top.", "in_order": [{"state": "the surface before the step", "is": "a minimum", "lengths_Å": {"O98–H97": 2.92, "O96–H97": 0.97, "Si74–O98": 1.59}, "stiff_vibrations_per_cm": [3476, 3639], "bonded_neighbours_Å": {"Si74": "O98 1.59, O77 1.61, O78 1.64, O63 1.65", "O96": "H97 0.97, Si72 1.63", "H97": "O96 0.97", "O98": "H99 0.98, Si74 1.59"}, "bader_charges_e": {"Si74": 3.35, "O96": -1.46, "H97": 0.64, "O98": -1.49}, "gap_eV": {"r²SCAN+rVV10": 6.22, "HSE06-D3(BJ)": 7.34}, "band_edges_from_the_vacuum_eV": {"r²SCAN+rVV10": {"highest_filled": -8.15, "lowest_empty": -1.93}, "HSE06-D3(BJ)": {"highest_filled": -9.09, "lowest_empty": -1.75}}, "dipole_e_Å": -0.49}, {"state": "the arriving gas", "is": "a molecule of HF", "lengths_Å": {"F102–H103": 0.92}, "stiff_vibrations_per_cm": [4095], "bonded_neighbours_Å": {"F102": "H103 0.92", "H103": "F102 0.92"}, "bader_charges_e": {"F102": -0.72, "H103": 0.72}, "homo_lumo_gap_eV": {"r²SCAN+rVV10": 9.73, "HSE06-D3(BJ)": 10.74}}, {"state": "the adsorbed complex", "is": "a minimum off the path, the lowest that was found with the gas whole, which may lie at another site", "energy_eV": -0.78, "lengths_Å": {"F102–H103": 0.97, "H103–O100": 1.54, "F102–H93": 1.74}, "stiff_vibrations_per_cm": [3136, 3495, 3871], "bonded_neighbours_Å": {"H93": "O92 0.97", "O100": "H101 0.98, Si79 1.64", "F102": "H103 0.97", "H103": "F102 0.97"}, "bader_charges_e": {"H93": 0.66, "O100": -1.47, "F102": -0.78, "H103": 0.74, "sum over the atoms from the gas": -0.04}, "gap_eV": {"r²SCAN+rVV10": 6.37, "HSE06-D3(BJ)": 7.52}, "dipole_e_Å": -0.45}, {"state": "the path's start", "is": "a minimum", "energy_eV": -0.65, "lengths_Å": {"Si74–F102": 3.34, "O96–H103": 1.45, "O98–H97": 1.76, "F102–H103": 0.99, "O96–H97": 0.97, "Si74–O98": 1.63}}, {"state": "saddle 1", "is": "a saddle", "energy_eV": -0.09, "lengths_Å": {"Si74–F102": 1.78, "O96–H103": 1.03, "O98–H97": 1.45, "F102–H103": 1.44, "O96–H97": 1.07, "Si74–O98": 1.72}, "angles_deg": {"H103–F102–Si74": 115, "O98–Si74–F102": 83, "F102–H103–O96": 149, "H97–O96–H103": 93, "O96–H97–O98": 149, "Si74–O98–H97": 111}, "imaginary_wavenumber_per_cm": 275, "stiff_vibrations_per_cm": [1583, 2159, 2796, 3837], "bonded_neighbours_Å": {"Si74": "O63 1.66, O77 1.69, O78 1.70, O98 1.72, F102 1.78", "O96": "H103 1.03, H97 1.07, Si72 1.69", "H97": "O96 1.07", "O98": "H99 0.96, Si74 1.72", "F102": "Si74 1.78", "H103": "O96 1.03"}, "bader_charges_e": {"Si74": 3.36, "O96": -1.43, "H97": 0.68, "O98": -1.38, "F102": -0.85, "H103": 0.69}, "gap_eV": {"r²SCAN+rVV10": 6.11, "HSE06-D3(BJ)": 7.15}, "dipole_e_Å": -0.2}, {"state": "intermediate 1", "is": "a minimum", "energy_eV": -0.53, "lengths_Å": {"Si74–F102": 1.63, "O96–H103": 0.96, "O98–H97": 1.0, "F102–H103": 2.16, "O96–H97": 1.68, "Si74–O98": 1.95}, "stiff_vibrations_per_cm": [1663, 3174, 3786, 3817], "bonded_neighbours_Å": {"Si74": "F102 1.63, O77 1.64, O63 1.65, O78 1.70, O98 1.95", "O96": "H103 0.96, Si72 1.63", "H97": "O98 1.00", "O98": "H99 0.96, H97 1.00, Si74 1.95", "F102": "Si74 1.63", "H103": "O96 0.96"}, "bader_charges_e": {"Si74": 3.36, "O96": -1.45, "H97": 0.66, "O98": -1.27, "F102": -0.87, "H103": 0.64}, "gap_eV": {"r²SCAN+rVV10": 6.2, "HSE06-D3(BJ)": 7.26}, "dipole_e_Å": -0.35}, {"state": "saddle 2", "is": "a saddle", "energy_eV": -0.36, "lengths_Å": {"Si74–F102": 1.57, "O96–H103": 0.96, "O98–H97": 0.97, "F102–H103": 2.29, "O96–H97": 2.06, "Si74–O98": 2.82}, "angles_deg": {"H103–F102–Si74": 118, "O98–Si74–F102": 68, "F102–H103–O96": 100, "H97–O96–H103": 118, "O96–H97–O98": 159, "Si74–O98–H97": 87}, "imaginary_wavenumber_per_cm": 32, "stiff_vibrations_per_cm": [1661, 3701, 3860, 3878], "bonded_neighbours_Å": {"Si74": "F102 1.57, O77 1.61, O63 1.63, O78 1.64", "O96": "H103 0.96, Si72 1.61", "H97": "O98 0.97", "O98": "H99 0.96, H97 0.97", "F102": "Si74 1.57", "H103": "O96 0.96"}, "bader_charges_e": {"Si74": 3.37, "O96": -1.45, "H97": 0.61, "O98": -1.17, "F102": -0.87, "H103": 0.63}, "gap_eV": {"r²SCAN+rVV10": 5.52, "HSE06-D3(BJ)": 6.73}, "dipole_e_Å": -0.56}, {"state": "the path's end", "is": "a minimum", "energy_eV": -0.41, "lengths_Å": {"Si74–F102": 1.57, "O96–H103": 0.96, "O98–H97": 0.97, "F102–H103": 2.44, "O96–H97": 2.16, "Si74–O98": 3.5}, "stiff_vibrations_per_cm": [1654, 3738, 3867, 3889], "bonded_neighbours_Å": {"Si74": "F102 1.57, O77 1.60, O78 1.62, O63 1.63", "O96": "H103 0.96, Si72 1.62", "H97": "O98 0.97", "O98": "H99 0.96, H97 0.97", "F102": "Si74 1.57", "H103": "O96 0.96"}, "bader_charges_e": {"Si74": 3.37, "O96": -1.43, "H97": 0.59, "O98": -1.16, "F102": -0.86, "H103": 0.62}, "gap_eV": {"r²SCAN+rVV10": 5.2, "HSE06-D3(BJ)": 6.42}, "dipole_e_Å": -0.46}, {"state": "the surface after the step", "is": "a minimum", "lengths_Å": {"Si74–F102": 1.58, "O96–H103": 0.96, "F102–H103": 1.84}, "stiff_vibrations_per_cm": [3806], "bonded_neighbours_Å": {"Si74": "F102 1.58, O77 1.60, O78 1.61, O63 1.63", "O96": "H103 0.96, Si72 1.62", "F102": "Si74 1.58", "H103": "O96 0.96"}, "bader_charges_e": {"Si74": 3.36, "O96": -1.47, "F102": -0.86, "H103": 0.65}, "gap_eV": {"r²SCAN+rVV10": 6.24, "HSE06-D3(BJ)": 7.38}, "band_edges_from_the_vacuum_eV": {"r²SCAN+rVV10": {"highest_filled": -8.31, "lowest_empty": -2.07}, "HSE06-D3(BJ)": {"highest_filled": -9.25, "lowest_empty": -1.87}}, "dipole_e_Å": -0.63}, {"state": "the leaving gas", "is": "a molecule of H₂O", "lengths_Å": {"O98–H97": 0.96}, "stiff_vibrations_per_cm": [1643, 3810, 3913], "bonded_neighbours_Å": {"H97": "O98 0.96", "O98": "H97 0.96, H99 0.96"}, "bader_charges_e": {"H97": 0.57, "O98": -1.14}, "homo_lumo_gap_eV": {"r²SCAN+rVV10": 7.22, "HSE06-D3(BJ)": 7.97}}]}, "structures": {"about": "Positions in Å of the reacting groups and the atoms that hold them, with the vacuum along +z. The minima and saddles are r²SCAN+rVV10's. The slab is periodic in its plane, so two bonded atoms may be printed a cell apart.", "the path's start": "O63 7.14 2.78 13.54; Si72 8.25 6.37 14.74; Si74 7.35 1.79 14.82; O77 6.20 0.67 14.88; O78 8.73 0.94 14.86; O96 8.26 4.98 15.59; H97 7.47 4.44 15.77; O98 7.12 2.75 16.11; H99 6.87 2.34 16.94; F102 10.02 3.35 16.08; H103 9.30 4.02 15.90", "saddle 1": "O63 7.13 2.76 13.46; Si72 8.16 6.49 14.74; Si74 7.57 1.98 14.86; O77 6.30 0.88 15.00; O78 8.68 0.70 14.76; O96 8.06 5.09 15.67; H97 7.28 4.37 15.88; O98 6.89 2.99 16.08; H99 5.99 2.74 16.28; F102 9.02 2.98 15.15; H103 8.74 4.36 15.45", "saddle 2": "O63 7.20 2.76 13.53; Si72 8.16 6.48 14.74; Si74 7.42 1.81 14.84; O77 6.21 0.77 14.99; O78 8.71 0.81 14.70; O96 7.95 5.17 15.66; H97 6.11 4.27 15.75; O98 5.40 3.64 15.54; H99 5.01 3.99 14.73; F102 7.76 2.59 16.16; H103 8.71 4.67 15.98", "the path's end": "O63 7.17 2.77 13.55; Si72 8.19 6.40 14.72; Si74 7.40 1.81 14.85; O77 6.23 0.71 14.90; O78 8.79 0.97 14.87; O96 8.01 4.97 15.45; H97 5.91 4.52 15.21; O98 4.98 4.33 15.05; H99 4.84 4.62 14.14; F102 7.32 2.62 16.19; H103 8.12 4.91 16.40"}, "run_times": ["search for the step's paths with the learned potential PET-MAD and D3(BJ) (103 atoms): 6,504 s on 16 vCPUs (AMD EPYC).", "starts for a second search with the learned potential PET-MAD and D3(BJ) (103 atoms): 387 s on 8 vCPUs (AMD EPYC).", "searches for saddles and their ends with a learned potential, and not DFT (103 atoms): 261 s on one shared H100.", "single points on a second search's paths with the learned potential PET-MAD and D3(BJ) (103 atoms): 265 s on 4 vCPUs (AMD EPYC).", "r²SCAN+rVV10 relaxation, with the learned potential PET-MAD choosing the steps, 13 runs (100 to 103 atoms): 38 to 214 s each on 16 vCPUs (AMD EPYC, Intel Xeon).", "r²SCAN+rVV10 single point, with a search for lower electronic states, 18 runs (100 to 103 atoms): 41 to 149 s each on 16 vCPUs (AMD EPYC, Intel Xeon).", "r²SCAN+rVV10 relaxation of a molecule in the DFT code, with the learned potential PET-MAD choosing the steps, 2 runs (2 to 3 atoms): 11 to 43 s each on 8 vCPUs (AMD EPYC).", "r²SCAN+rVV10 single point of a molecule in the DFT code, with a search for lower electronic states, 2 runs (2 to 3 atoms): 17 to 34 s each on 8 vCPUs (AMD EPYC).", "r²SCAN+rVV10 search for saddles and their ends in the DFT code, with the learned potential PET-MAD choosing the steps (103 atoms): 2,487 s on 16 vCPUs (Intel Xeon).", "search for the lowest product with the learned potential PET-MAD and D3(BJ), 2 runs (103 atoms): 452 to 671 s each on 16 vCPUs (AMD EPYC).", "first guesses at the step's saddles with the learned potential PET-MAD and D3(BJ) (103 atoms): 328 s on 16 vCPUs (Intel Xeon).", "relaxations with a learned potential, and not DFT (100 atoms): 32 s on one shared H100.", "checks of the proposed structures with the learned potential PET-MAD and D3(BJ) (103 atoms): 70 s on 8 vCPUs (AMD EPYC).", "rev-vdW-DF2 single point of a molecule in the DFT code, with a search for lower electronic states, 2 runs (2 to 3 atoms): 9 to 19 s each on 8 vCPUs (AMD EPYC).", "RPBE single point of a molecule in the DFT code, with a search for lower electronic states, 2 runs (2 to 3 atoms): 6 to 12 s each on 8 vCPUs (AMD EPYC).", "HSE06-D3(BJ) single point of a molecule in the DFT code, with a search for lower electronic states, 2 runs (2 to 3 atoms): 12 to 26 s each on 8 vCPUs (AMD EPYC).", "ωB97M-V single point of a molecule in the DFT code, with a search for lower electronic states, 2 runs (2 to 3 atoms): 30 to 61 s each on 8 vCPUs (AMD EPYC).", "rev-vdW-DF2 single point, with a search for lower electronic states, 2 runs (101 to 103 atoms): 38 to 44 s each on 16 vCPUs (AMD EPYC).", "RPBE single point, with a search for lower electronic states, 2 runs (101 to 103 atoms): 24 to 33 s each on 16 vCPUs (AMD EPYC).", "HSE06-D3(BJ) single point, with a search for lower electronic states (101 atoms): 164 s on 16 vCPUs (AMD EPYC).", "ωB97M-V single point, with a search for lower electronic states (101 atoms): 512 s on 16 vCPUs (AMD EPYC).", "rev-vdW-DF2 single points on 5 structures in the DFT code, with a search for lower electronic states (103 atoms): 207 s on 16 vCPUs (AMD EPYC).", "RPBE single points on 5 structures in the DFT code, with a search for lower electronic states (103 atoms): 157 s on 16 vCPUs (AMD EPYC).", "HSE06-D3(BJ) single points on 5 structures in the DFT code, with a search for lower electronic states (103 atoms): 54 s on one H200.", "ωB97M-V single points on 5 structures in the DFT code, with a search for lower electronic states (103 atoms): 152 s on one H200.", "r²SCAN+rVV10 force constants by finite differences in the DFT code, 7 runs (100 to 103 atoms): 455 to 961 s each on 16 vCPUs (AMD EPYC, Intel Xeon).", "r²SCAN+rVV10 force constants by finite differences in the DFT code, 2 runs (2 to 3 atoms): 25 to 67 s each on 8 vCPUs (AMD EPYC).", "HSE06-D3(BJ) single point, with a search for lower electronic states (103 atoms): 14 s on one H200.", "ωB97M-V single point, with a search for lower electronic states (103 atoms): 22 s on one H200.", "single points of a molecule or a capped cluster in HSE06-D3(BJ), ωB97M-V, r²SCAN+rVV10, in a triple-zeta basis, in the DFT code, 9 runs (2 to 17 atoms): 3 to 17 s each on 8 vCPUs (AMD EPYC).", "CCSD(T) of a molecule or a capped cluster in a triple-zeta basis, with MP2 in a quadruple-zeta one, in the DFT code, 7 runs (14 to 17 atoms): 38 to 143 s each on 16 vCPUs (AMD EPYC).", "CCSD(T) of a molecule or a capped cluster in a triple-zeta basis, with MP2 in a quadruple-zeta one, in the DFT code, 2 runs (2 to 3 atoms): 4 to 8 s each on 8 vCPUs (AMD EPYC)."]}